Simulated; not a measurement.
{"material": "Hf0.5Zr0.5O2 with Sc on 12.5% of the cation sites and compensating vacancies on 3.12% of the O sites, as a (111) film at +2% biaxial strain", "series": ["Hf0.5Zr0.5O2 with 2n Sc on cation sites and n anion vacancies, in a cell of 32 formula units, as a (111) film at +2% strain: the number n changes", "Hf0.5Zr0.5O2 with 4 X on cation sites and 2 anion vacancies, in a cell of 32 formula units, as a (111) film at +2% strain: the element X changes", "Hf0.5Zr0.5O2 with 4 Sc on cation sites and 2 anion vacancies, in a cell of 32 formula units, as a (111) film: the strain changes", "Fluorite oxides with 4 Sc on cation sites and 2 anion vacancies, in a cell of 32 formula units, as a (111) film at +2% strain: the host changes"], "method": "Plane-wave PAW DFT in our DFT code, with static nuclei, in a neutral periodic cell of 32 formula units, Hf14Zr14Sc4O62. Structures were searched with the learned potential PET-MAD, which also proposed the steps, and relaxed on r²SCAN+rVV10's forces at the k-point (¼, ¼, ¼). Values in r²SCAN, PBEsol and LDA are each relaxed again in that functional, on its own lattice, and HSE06's are single points on the r²SCAN+rVV10 structures. Energies, gaps and charges are taken on four k-points that include Γ, after a search for lower electronic states, which also tries spin in the main method, and in the others if the gap is narrow. A gap is between the last filled and the first empty level there, a defect's included. The smooth cutoff is centred at 570 eV, or 510 eV in HSE06. The film is a bulk cell with no surfaces, whose plane is held at this strain from the same composition's stress-free polar phase (positive is tensile). It can stretch and shear out of that plane. The polar phase's long axis is a, its polar and spacer layers alternate along b, and its polar axis is c. Space groups are those of the pure oxides. The starting state was tested for a plateau by relaxing its atoms further, towards 0.001 eV/Å, and then its cell if they moved, and any fall of over 0.5 meV per formula unit was kept. The reversed states and any minimum on a route weren't tested so. The cations are in one fixed quasi-random arrangement. Coordinations are Hoppe's effective ones, with their weighted bond lengths. The dopants' and vacancies' sites aren't searched again in the reversed state, so it can differ in energy. Uniform reversal is a climbing elastic band on which the rows of anions along c are held in step, as is the ions' net shift along a and b. The atoms are otherwise free. A barrier is its top over the starting state. That top wasn't tested for a second unstable direction, so a lower way may lie beside it. The polarisation is half the charge that a reversal moves along c, by Berry phases. Those phases, and the images' and the reversed state's energies, are at (¼, ¼, ¼). The steepest slope is the field along c at which the band's own path would run downhill throughout. Nothing is relaxed in a field, so it only estimates the intrinsic coercive field. Real films switch by nuclei and moving walls, at lower fields. The free path holds no atoms, and its barrier depends on the cell's size. It was searched with PET-MAD, on which its way between the saddles rests. The other methods have only the saddle that is highest in the main one.", "known_errors": ["The checks against measurements give mean differences, for r²SCAN+rVV10 unless another method is named. Our marks were set beforehand. A value's is in brackets, and changes between compositions or stresses have to be within 50% of their size, with 80% going the right way.", "The polarisation by the tetragonal route, against spontaneous ones inferred from Y-doped HfO2 films: 12% off on 3 values (mark 20%). This met our marks.", "That polarisation, against √3 times the remanent one of (111) HfO2 films with Ce, Y or Zr: 2.1 times as large on 5 values (mark 20%); the changes are 46% off; 2 of 2 go the right way. This missed our marks. A remanent value counts only the part of a film that is polar and switches.", "The steepest slope of a uniform reversal's energy against its polarisation, on the route where it's least, against the coercive fields along c of (111) HfO2 films with Ce, Y or Zr: 7.7 times as large on 5 values (mark 50%). This missed our marks. Films switch by nuclei and moving walls.", "Barriers have no measured values. Other dopants weren't checked, nor the effects of vacancies or strain.", "VASP's r²SCAN+rVV10 differs by 4% on 22 barriers (of 74 meV per formula unit on average).", "In undoped crystals, on 24 barriers (of 106 meV per formula unit on average), the differences from the RPA are 5% for r²SCAN+rVV10, 7% for r²SCAN, 5% for PBEsol, 9% for LDA and 12% for HSE06.", "The free path is searched twice, the second time harder, and the lower sound one is kept. ", "Our DFT code warns that the Berry phases' mesh is coarse, but 2×2×4 k-points changed 15 polarisations by 0.3% at most.", "Another quasi-random arrangement of the dopants changed 48 uniform barriers by 11% on average, and 37 meV per formula unit at most."], "doubts": ["Some of these results are doubtful; see the notes after them."], "starting_state": {"r²SCAN+rVV10": {"a_b_c_A": [5.255, 5.087, 5.113], "angles_deg": [91.5, 91.5, 91.4], "volume_per_cation_site_A3": 34.13, "by_element": {"Sc": {"coordination": 5.9, "bond_A": 2.138, "bader_charge_e": 2.12}, "Hf": {"coordination": 6.5, "bond_A": 2.131, "bader_charge_e": 2.73}, "Zr": {"coordination": 6.4, "bond_A": 2.146, "bader_charge_e": 2.69}, "O": {"coordination": 3.3, "bond_A": 2.14, "bader_charge_e": -1.36}}, "mean_anion_shifts_from_fluorite_A": {"tetragonal_along_a": 0.319, "polar_along_c": 0.185, "antipolar_along_c": 0.193}, "mean_stress_in_the_plane_GPa": 5.7}, "gap_eV": {"r²SCAN+rVV10": 4.1, "HSE06": 5.24}}, "uniform_reversal": {"by the tetragonal structure": {"motion": "The threefold oxygens go back through their fluorite sites, and the same layers end polar.", "barrier_meV_per_formula_unit": {"r²SCAN+rVV10": 12.4, "r²SCAN": 13.8, "PBEsol": 11.7, "HSE06": 14.5}, "polarisation_uC_per_cm2": {"r²SCAN+rVV10": 34.8, "r²SCAN": 33.0, "PBEsol": 35.3}, "steepest_slope_as_a_field_there_and_back_MV_per_cm": {"r²SCAN+rVV10": [3.3, 3.1], "r²SCAN": [3.9, 3.4], "PBEsol": [3.0, 3.2]}, "reversed_state's_energy_meV_per_formula_unit": {"r²SCAN+rVV10": 4.6, "r²SCAN": 3.9, "PBEsol": 3.8}, "r²SCAN+rVV10": {"band": "It began as a straight one by the undistorted tetragonal structure, since a band by way of the relaxed tetragonal minimum was higher.", "polarisation_normal_to_the_film_uC_per_cm2": 19.7, "anions'_mean_travel_against_the_cations_A": 0.391, "effective_charge_of_an_anion_over_that_travel_e": -1.95, "images": {"charge_switched_uC_per_cm2": [0.0, 5.5, 11.5, 17.9, 24.1, 29.4, 33.2, 38.1, 44.5, 51.3, 58.3, 64.3, 69.5], "energy_meV_per_formula_unit": [0.0, 2.1, 6.4, 9.1, 8.5, 7.0, 6.3, 7.8, 10.8, 12.2, 10.6, 6.9, 4.6], "largest_force_left_eV_per_A": 0.07}}, "top": {"r²SCAN+rVV10": {"a_b_c_A": [5.227, 5.1, 5.083], "angles_deg": [91.7, 92.2, 91.5], "volume_per_cation_site_A3": 33.82, "by_element": {"Sc": {"coordination": 6.0, "bond_A": 2.142, "bader_charge_e": 2.12}, "Hf": {"coordination": 6.4, "bond_A": 2.128, "bader_charge_e": 2.73}, "Zr": {"coordination": 6.3, "bond_A": 2.143, "bader_charge_e": 2.69}, "O": {"coordination": 3.3, "bond_A": 2.138, "bader_charge_e": -1.36}}, "mean_anion_shifts_from_fluorite_A": {"tetragonal_along_a": 0.284, "polar_along_c": -0.098, "antipolar_along_c": -0.106}, "mean_stress_in_the_plane_GPa": 4.0}, "gap_eV": {"r²SCAN+rVV10": 4.21, "HSE06": 5.35}}}, "with the layers changing roles": {"motion": "The spacer layers turn polar as the polar ones turn into spacers. Halfway is the Pbcn structure, or the tetragonal one where the antipolar shift vanishes.", "barrier_meV_per_formula_unit": {"r²SCAN+rVV10": 22.3, "r²SCAN": 20.9, "HSE06": 21.9}, "polarisation_uC_per_cm2": {"r²SCAN+rVV10": 34.6, "r²SCAN": 32.9, "PBEsol": 34.8}, "steepest_slope_as_a_field_there_and_back_MV_per_cm": {"r²SCAN+rVV10": [4.4, 3.8], "r²SCAN": [4.0, 3.5], "PBEsol": [4.2, 3.1]}, "reversed_state's_energy_meV_per_formula_unit": {"r²SCAN+rVV10": 14.7, "r²SCAN": 13.7, "PBEsol": 15.4}, "antipolar_shift_near_halfway_A": {"r²SCAN+rVV10": 0.04, "r²SCAN": 0.04, "PBEsol": 0.04}, "r²SCAN+rVV10": {"polarisation_normal_to_the_film_uC_per_cm2": 19.6, "anions'_mean_travel_against_the_cations_A": 0.39, "effective_charge_of_an_anion_over_that_travel_e": -1.95, "images": {"charge_switched_uC_per_cm2": [0.0, -0.2, 1.3, 1.9, 4.5, 8.6, 14.7, 23.8, 36.0, 46.0, 55.3, 62.7, 69.2], "energy_meV_per_formula_unit": [0.0, 0.0, 0.2, 0.3, 1.5, 4.2, 8.3, 9.8, 9.1, 17.4, 22.2, 18.7, 14.7], "largest_force_left_eV_per_A": 0.07}}, "top": {"r²SCAN+rVV10": {"a_b_c_A": [5.241, 5.098, 5.092], "angles_deg": [91.6, 91.9, 91.4], "volume_per_cation_site_A3": 33.97, "by_element": {"Sc": {"coordination": 5.7, "bond_A": 2.121, "bader_charge_e": 2.12}, "Hf": {"coordination": 6.1, "bond_A": 2.114, "bader_charge_e": 2.72}, "Zr": {"coordination": 6.4, "bond_A": 2.145, "bader_charge_e": 2.69}, "O": {"coordination": 3.2, "bond_A": 2.132, "bader_charge_e": -1.36}}, "mean_anion_shifts_from_fluorite_A": {"tetragonal_along_a": 0.301, "polar_along_c": -0.12, "antipolar_along_c": 0.133}, "mean_stress_in_the_plane_GPa": 3.7}, "gap_eV": {"r²SCAN+rVV10": 4.18, "HSE06": 5.32}}}, "across the cation planes": {"motion": "The threefold oxygens go on through a plane of cations, by the Pbcm structure. That moves charge the opposite way to the other two routes.", "barrier_meV_per_formula_unit": {"r²SCAN+rVV10": 148.3, "r²SCAN": 152.5, "PBEsol": 139.8, "LDA": 147.8, "HSE06": 162.1}, "polarisation_uC_per_cm2": {"r²SCAN+rVV10": 80.5, "r²SCAN": 81.1, "PBEsol": 80.8, "LDA": 86.5}, "steepest_slope_as_a_field_there_and_back_MV_per_cm": {"r²SCAN+rVV10": [22.4, 15.4], "r²SCAN": [21.2, 16.3], "PBEsol": [21.7, 14.4], "LDA": [24.4, 15.6]}, "reversed_state's_energy_meV_per_formula_unit": {"r²SCAN+rVV10": -2.8, "r²SCAN": -5.1, "PBEsol": -4.3, "LDA": -0.2}, "r²SCAN+rVV10": {"polarisation_normal_to_the_film_uC_per_cm2": 45.6, "anions'_mean_travel_against_the_cations_A": 0.88, "effective_charge_of_an_anion_over_that_travel_e": -2.01, "images": {"charge_switched_uC_per_cm2": [0.0, 7.9, 17.3, 27.4, 35.0, 46.7, 60.1, 77.0, 92.7, 107.2, 121.3, 134.3, 143.4, 148.3, 154.1, 161.1], "energy_meV_per_formula_unit": [0.0, 10.9, 54.8, 84.8, 98.4, 119.6, 143.0, 148.2, 144.5, 124.2, 86.6, 49.3, 33.2, 16.6, 1.6, -2.8], "largest_force_left_eV_per_A": 0.07}}, "top": {"r²SCAN+rVV10": {"a_b_c_A": [5.288, 5.032, 5.087], "angles_deg": [92.4, 91.4, 91.6], "volume_per_cation_site_A3": 33.79, "by_element": {"Sc": {"coordination": 5.4, "bond_A": 2.102, "bader_charge_e": 2.11}, "Hf": {"coordination": 6.3, "bond_A": 2.124, "bader_charge_e": 2.71}, "Zr": {"coordination": 6.3, "bond_A": 2.145, "bader_charge_e": 2.67}, "O": {"coordination": 3.2, "bond_A": 2.123, "bader_charge_e": -1.35}}, "mean_anion_shifts_from_fluorite_A": {"tetragonal_along_a": 0.281, "polar_along_c": 0.61, "antipolar_along_c": 0.597}, "mean_stress_in_the_plane_GPa": 4.8}, "gap_eV": {"r²SCAN+rVV10": 4.0, "HSE06": 5.1}}}}, "easiest_uniform_route": {"r²SCAN+rVV10": "by the tetragonal structure", "r²SCAN": "by the tetragonal structure", "PBEsol": "by the tetragonal structure", "HSE06": "by the tetragonal structure"}, "lowest_free_path_found": {"search": "PET-MAD relaxed 14 paths, towards 3 reversed states. The one that was kept, by its r²SCAN+rVV10 top, began as the route by the tetragonal structure, taken as a moving front. It has 2 high summits in PET-MAD, of which r²SCAN+rVV10 refined 1.", "barrier_meV_per_formula_unit": {"r²SCAN+rVV10": 7.8, "r²SCAN": 9.4, "PBEsol": 6.9, "HSE06": 10.6}, "r²SCAN+rVV10": {"barrier_eV_per_cell": 0.25, "barrier_over_the_lowest_uniform_one": 0.63, "rows_of_oxygen_at_the_top": {"under a fifth of the way": 0, "on their way": 5, "over four fifths of the way": 3}}, "top": {"r²SCAN+rVV10": {"a_b_c_A": [5.227, 5.092, 5.08], "angles_deg": [91.8, 92.2, 91.6], "volume_per_cation_site_A3": 33.75, "by_element": {"Sc": {"coordination": 6.0, "bond_A": 2.143, "bader_charge_e": 2.12}, "Hf": {"coordination": 6.4, "bond_A": 2.127, "bader_charge_e": 2.73}, "Zr": {"coordination": 6.3, "bond_A": 2.14, "bader_charge_e": 2.68}, "O": {"coordination": 3.3, "bond_A": 2.136, "bader_charge_e": -1.36}}, "mean_anion_shifts_from_fluorite_A": {"tetragonal_along_a": 0.288, "polar_along_c": -0.101, "antipolar_along_c": -0.097}, "mean_stress_in_the_plane_GPa": 3.3}, "gap_eV": {"r²SCAN+rVV10": 4.26, "HSE06": 5.41}}}, "changes": {"from": "Hf0.5Zr0.5O2 with Sc on 12.5% of the cation sites and compensating vacancies on 3.12% of the O sites, as a (111) film at 0% biaxial strain", "the barrier to uniform reversal by the tetragonal structure, in meV per formula unit": {"r²SCAN+rVV10": -14.0, "r²SCAN": -13.9, "PBEsol": -13.0, "HSE06": -11.6, "methods_agree_on_the_sign": "yes among these, but there is no value in LDA"}, "the barrier to uniform reversal with the layers changing roles, in meV per formula unit": {"r²SCAN+rVV10": -17.0, "r²SCAN": -17.2, "HSE06": -15.9, "methods_agree_on_the_sign": "yes among these, but there is no value in LDA"}, "the barrier to uniform reversal across the cation planes, in meV per formula unit": {"r²SCAN+rVV10": -30.1, "r²SCAN": -32.1, "PBEsol": -35.1, "LDA": -32.8, "HSE06": -38.8, "methods_agree_on_the_sign": "yes"}, "the barrier on the lowest free path found, in meV per formula unit": {"r²SCAN+rVV10": -13.9, "r²SCAN": -14.2, "PBEsol": -13.0, "HSE06": -11.2, "methods_agree_on_the_sign": "yes among these, but there is no value in LDA"}, "the polarisation that reverses by the tetragonal structure, in μC/cm²": {"r²SCAN+rVV10": -6.8, "r²SCAN": -7.6, "PBEsol": -7.0, "methods_agree_on_the_sign": "yes among these, but there is no value in LDA"}, "the polarisation that reverses across the cation planes, in μC/cm²": {"r²SCAN+rVV10": 7.5, "r²SCAN": 7.8, "PBEsol": 8.2, "LDA": 10.9, "methods_agree_on_the_sign": "yes"}}, "r²SCAN+rVV10_structure_at_the_top_by_the_tetragonal_structure": {"cell_A": [[10.452, -0.094, -0.206], [-0.188, 10.196, -0.206], [-0.188, -0.094, 10.164]], "fractional_positions": {"Sc": "0.9842 0.0084 0.0294; 0.2554 0.5134 0.2843; 0.4937 0.5081 0.5131; 0.5172 0.7409 0.7439", "Hf": "0.9874 0.0123 0.5206; 0.0011 0.2581 0.7691; 0.9946 0.5062 0.5218; 0.0174 0.7497 0.2744; 0.2413 0.2449 0.5172; 0.2471 0.7370 0.5280; 0.5135 0.2520 0.2782; 0.5052 0.2644 0.7582; 0.5079 0.5135 0.0079; 0.5118 0.7409 0.2705; 0.7534 0.9985 0.7640; 0.7348 0.2472 0.0183; 0.7406 0.2424 0.5250; 0.7363 0.7577 0.0133", "Zr": "0.0181 0.2523 0.2663; 0.9911 0.5086 0.0312; 0.0066 0.7513 0.7782; 0.2545 0.9956 0.2629; 0.2346 0.9967 0.7485; 0.2344 0.2222 0.0010; 0.2554 0.4995 0.7654; 0.2385 0.7346 0.0246; 0.4985 0.0164 0.0287; 0.4907 0.0070 0.5231; 0.7590 0.0023 0.2693; 0.7574 0.5042 0.2680; 0.7582 0.5072 0.7657; 0.7466 0.7442 0.5158", "O": "0.1424 0.1166 0.1404; 0.1034 0.1147 0.3888; 0.1337 0.1262 0.6372; 0.0915 0.1158 0.8866; 0.1105 0.3645 0.1213; 0.1672 0.3641 0.3822; 0.0929 0.3700 0.6277; 0.1626 0.3529 0.8677; 0.1416 0.6201 0.1529; 0.1097 0.6192 0.4017; 0.1428 0.6218 0.6505; 0.1000 0.6128 0.8979; 0.0916 0.8649 0.1307; 0.1768 0.8591 0.3791; 0.0922 0.8718 0.6269; 0.1749 0.8489 0.8683; 0.3909 0.1572 0.1372; 0.3541 0.1366 0.3936; 0.3847 0.1266 0.6490; 0.3396 0.0763 0.9024; 0.4121 0.3965 0.3521; 0.3497 0.3736 0.6368; 0.4007 0.3689 0.8997; 0.3936 0.6070 0.1434; 0.3624 0.6499 0.3946; 0.3877 0.6208 0.6409; 0.3565 0.6327 0.8950; 0.3412 0.8924 0.1040; 0.4237 0.8997 0.3577; 0.3526 0.8761 0.6421; 0.6404 0.1207 0.1467; 0.6051 0.1149 0.3992; 0.6372 0.1246 0.6522; 0.5819 0.1424 0.9010; 0.5782 0.3687 0.1267; 0.6743 0.3535 0.3697; 0.5960 0.3666 0.6196; 0.6550 0.3786 0.8775; 0.6482 0.6250 0.1375; 0.6094 0.6110 0.3873; 0.6454 0.6246 0.6407; 0.6069 0.6276 0.8861; 0.5833 0.8608 0.1216; 0.6710 0.8518 0.3635; 0.5986 0.8684 0.6148; 0.6324 0.8847 0.8781; 0.8879 0.1462 0.1423; 0.8553 0.1336 0.3985; 0.8864 0.1346 0.6432; 0.8359 0.1410 0.8871; 0.8364 0.3973 0.1158; 0.9210 0.3955 0.3639; 0.8458 0.3887 0.6227; 0.9116 0.3960 0.8724; 0.8948 0.6422 0.1453; 0.8609 0.6334 0.3949; 0.8959 0.6342 0.6433; 0.8526 0.6407 0.8942; 0.8341 0.8985 0.1198; 0.9188 0.8910 0.3701; 0.8436 0.8923 0.6217; 0.9004 0.8899 0.8730"}}, "notes_on_the_results": {"doubts": ["The cell that is listed as the polar phase is strongly distorted, and lies 32% of the way to the tetragonal phase. The other energies count from it.", "In LDA, the reversed state of the route by the tetragonal structure relaxed to a structure nearer to the tetragonal phase. It ended 0.25 Å rms from the pure tetragonal phase, with 0 atoms over 0.7 Å from its sites, and 11% of the way to the antipolar phase.", "In LDA, the reversed state of the route with the layers changing roles relaxed to a structure nearer to the tetragonal phase. It ended 0.23 Å rms from the pure tetragonal phase, with 0 atoms over 0.7 Å from its sites, and 16% of the way to the antipolar phase.", "In LDA no saddle was found near the free path's top, so it has no value there."]}, "run_times": ["tighter r²SCAN+rVV10 relaxations of the phases in our DFT code, 6 runs (94 atoms): 60 to 97 s each on 8 vCPUs (AMD EPYC 9755, Intel Xeon).", "one route's r²SCAN+rVV10 relaxations and elastic bands in our DFT code, with starts and steps from PET-MAD, 4 runs (94 atoms): 827 to 1,582 s each on 8 vCPUs (AMD EPYC 9755).", "a search for paths with PET-MAD, and its r²SCAN+rVV10 saddles in our DFT code, 2 runs (94 atoms): 973 to 981 s each on 16 vCPUs (AMD EPYC 9755, Intel Xeon 6975P-C).", "r²SCAN+rVV10 single points in our DFT code, with a search for lower electronic states and Bader charges (94 atoms): 2,284 s on 8 vCPUs (AMD EPYC 9755).", "the phases, bands and saddle relaxed again in r²SCAN, in our DFT code, with steps from PET-MAD (94 atoms): 2,269 s on 8 vCPUs (AMD EPYC 9755).", "tighter r²SCAN relaxations of the phases in our DFT code (94 atoms): 631 s on 8 vCPUs (AMD EPYC 9755).", "r²SCAN single points in our DFT code, with a search for lower electronic states (94 atoms): 1,108 s on 8 vCPUs (AMD EPYC 9755).", "the phases, bands and saddle relaxed again in PBEsol, in our DFT code, with steps from PET-MAD (94 atoms): 1,511 s on 8 vCPUs (AMD EPYC 9755).", "tighter PBEsol relaxations of the phases in our DFT code (94 atoms): 302 s on 8 vCPUs (AMD EPYC 9755).", "PBEsol single points in our DFT code, with a search for lower electronic states (94 atoms): 238 s on 8 vCPUs (AMD EPYC 9755).", "the phases, bands and saddle relaxed again in LDA, in our DFT code, with steps from PET-MAD (94 atoms): 1,573 s on 8 vCPUs (AMD EPYC 9755).", "tighter LDA relaxations of the phases in our DFT code (94 atoms): 191 s on 8 vCPUs (AMD EPYC 9755).", "LDA single points in our DFT code, with a search for lower electronic states (94 atoms): 156 s on 8 vCPUs (AMD EPYC 9755).", "HSE06 single points in our DFT code, with a search for lower electronic states (94 atoms): 74 s on one H100.", "r²SCAN+rVV10 single points in our DFT code, with a search for lower electronic states and Berry phases (94 atoms): 2,462 s on 8 vCPUs (AMD EPYC 9755).", "r²SCAN single points in our DFT code, with a search for lower electronic states and Berry phases (94 atoms): 4,606 s on 8 vCPUs (Intel Xeon).", "PBEsol single points in our DFT code, with a search for lower electronic states and Berry phases (94 atoms): 565 s on 8 vCPUs (AMD EPYC 9755).", "LDA single points in our DFT code, with a search for lower electronic states and Berry phases (94 atoms): 291 s on 8 vCPUs (AMD EPYC 9755)."]}